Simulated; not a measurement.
{"formula": "La2Ag3Al", "space_group": "Cm", "property": "optical response and colour of a metal", "method": {"name": "r²SCAN", "program": "dft", "known_error": "In our tests on 21 metals, its reflectance near 633 nm missed the measured one by 4 percentage points in the median, but by 19 to 28 in copper, TiN and AuAl₂, and in an earlier test by 38 in VN."}, "notes": ["The spectrum is that of independent particles, without local fields or spin–orbit coupling. The free electrons' damping isn't calculated, but taken as 0.1 eV. The transitions between bands are smeared by 0.1 eV, and their lifetimes, which would smooth peaks and dips, are left out.", "A reflectance is a flat surface's at normal incidence, and the colour is that of its mirror reflection in daylight. They and ε are means over polarisations. The film is free-standing and has that mean ε, and the sunlight is AM1.5G. The sphere is far smaller than the wavelength, and a value for a range is a mean over photon energy.", "r²SCAN puts the filled d bands of Ag too high, so any transitions from them begin too low, in a true metal by some tenths of an eV. r²SCAN misplaces the f levels of La, so the transitions from or to them are unreliable.", "The lowest plasmon is taken as the first energy at which ε₁ rises through zero with an ε₂ under 2, or under 5 if that zero is sharp. The strongest peak of energy loss can lie far higher. Over 8 eV ε₁ often grazes zero, so the plasmon can be many eV wide, and another zero could have counted. Its energy hasn't been tested against measurement."], "values": {"unscreened_plasma_energy_of_free_electrons_eV": 2.83, "least_unscreened_plasma_energy_over_polarisations_eV": 2.35, "polarisation_of_plasmon_and_onset": "in the direction in which the crystal conducts best", "lowest_plasmon_eV": 11.06, "interband_onset_eV": null, "reflectance_percent": {"450 nm": 50, "550 nm": 58, "633 nm": 61, "650 nm": 61}, "permittivity_at_633_nm": {"ε1": -7.7, "ε2": 15}, "interband_ε2": {"0.5 eV": 110, "0.75 eV": 65, "1 eV": 42, "1.25 eV": 28, "1.5 eV": 21, "2 eV": 15, "3 eV": 7.6, "5 eV": 5.8}, "plasmonic_quality_−ε1/ε2_at_633_nm": 0.5, "colour_CIELAB": {"L*": 81, "a*": 0, "b*": 8, "C*": 8}, "sunlight_absorbed_by_an_opaque_piece_percent": 37, "daylight_through_a_10_nm_film_percent": 34, "width_of_hyperbolic_range_eV": 0.0, "absorption_of_a_small_sphere_in_water_um2_per_um3": {"400 to 700 nm": 26, "700 to 1350 nm": 5.4}, "mean_interband_ε2_from_800_to_2500_nm": 48}, "structure": {"cell": {"a": 10.87, "b": 4.732, "c": 7.522, "beta": 131.26}, "sites": [["La", "2a", 0, 0, 0], ["La", "2a", 0.0795, 0, 0.5852], ["Ag", "2a", 0.3654, 0, 0.5716], ["Ag", "2a", 0.3891, 0, 0.1866], ["Ag", "2a", 0.7019, 0, 0.0135], ["Al", "2a", 0.712, 0, 0.4042]], "relaxed_in": "r²SCAN", "starting_structure": "a guess, made by putting other elements into another crystal's structure, and relaxing or resizing it with learned potentials"}, "ground_state": {"method": "r²SCAN", "program": "dft", "energy_above_hull_meV_per_atom": 16, "magnetic_order": "none"}, "notes_on_the_results": {"notes": ["The free electrons' plasma energy is 2.83 eV (3.1 perpendicular to the bc plane, 3.0 along b and 2.3 along c). The plasmon is given for light polarised in the direction in which the crystal conducts best. That polarisation's ε₁ first rises through zero at 0.26 eV, but with an ε₂ of 153 that is too damped to count as a plasmon. The lowest zero that is sharp, or has little loss, is the plasmon at 11.06 eV.", "Up to 8 eV, the mean ε₂ of the transitions between bands has a local peak of 6.6 at 5.7 eV. For light polarised in the direction in which the crystal conducts best, the ε₂ of the transitions between bands is already over 1 at 0.3 eV, the lowest energy that is looked at, so no onset is given. A clear window, in which it stays under 1 just above the plasmon, is looked for only where the plasmon lies under 5 eV.", "At 633 nm, depending on the polarisation, the reflectance runs from 59 to 64%, a contrast of 5 points.", "Between 0.5 and 5 eV, a small sphere of it in water absorbs with its most prominent peak at 4.24 eV, where its cross-section for each volume is 70 μm² per μm³ and ε is −2.0 + 4.9i for the polarisation that absorbs most. The sphere's plasmon needs ε₁ near −3.5 and a small ε₂.", "From 4.25 eV to 4.77 eV, ε₁ is negative for one polarisation and positive for another, and that is the widest of several such stretches. But to count as hyperbolic it has to be larger in size than ε₂ in both, and no such range is 0.05 eV wide. Within that stretch it comes nearest at 4.48 eV, where ε is −0.91 + 4.7i at 12° from c and 1.0 + 5.3i along b."]}, "run_times": {"this_property": ["r²SCAN single point with independent-particle optics (6 atoms, 486 k-points, 107 bands, k·p interpolation between the k-points): 2.0 min on 4 vCPUs (AMD EPYC)."]}}